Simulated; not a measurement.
{"formula": "Ca2AgSi3", "space_group": "Fmmm", "property": "optical response and colour of a metal", "method": {"name": "r²SCAN", "program": "dft", "known_error": "In our tests on 21 metals, its reflectance near 633 nm missed the measured one by 4 percentage points in the median, but by 19 to 28 in copper, TiN and AuAl₂, and in an earlier test by 38 in VN."}, "notes": ["The spectrum is that of independent particles, without local fields or spin–orbit coupling. The free electrons' damping isn't calculated, but taken as 0.1 eV. The transitions between bands are smeared by 0.1 eV, and their lifetimes, which would smooth peaks and dips, are left out.", "A reflectance is a flat surface's at normal incidence, and the colour is that of its mirror reflection in daylight. They and ε are means over polarisations. The film is free-standing and has that mean ε, and the sunlight is AM1.5G. The sphere is far smaller than the wavelength, and a value for a range is a mean over photon energy.", "The lowest plasmon is taken as the first energy at which ε₁ rises through zero with an ε₂ under 2, or under 5 if that zero is sharp. The strongest peak of energy loss can lie far higher. Over 8 eV ε₁ often grazes zero, so the plasmon can be many eV wide, and another zero could have counted. Its energy hasn't been tested against measurement."], "structure": {"cell": {"a": 8.295, "b": 8.657, "c": 14.352}, "sites": [["Ca", "8f", 0.25, 0.25, 0.25], ["Ca", "8h", 0, 0.2473, 0], ["Ag", "8i", 0, 0, 0.3334], ["Si", "8i", 0, 0, 0.162], ["Si", "16n", 0.244, 0, 0.0809]], "relaxed_in": "r²SCAN", "starting_structure": "a measured one from the Crystallography Open Database"}, "values": {"unscreened_plasma_energy_of_free_electrons_eV": 1.93, "least_unscreened_plasma_energy_over_polarisations_eV": 1.61, "polarisation_of_plasmon_and_onset": "along a", "lowest_plasmon_eV": 13.56, "interband_onset_eV": null, "reflectance_percent": {"450 nm": 45, "550 nm": 41, "633 nm": 40, "650 nm": 40}, "permittivity_at_633_nm": {"ε1": 14, "ε2": 12}, "interband_ε2": {"0.5 eV": 10, "0.75 eV": 14, "1 eV": 20, "1.25 eV": 12, "1.5 eV": 9.1, "2 eV": 13, "3 eV": 14, "5 eV": 7.3}, "colour_CIELAB": {"L*": 71, "a*": -1, "b*": -4, "C*": 4}, "sunlight_absorbed_by_an_opaque_piece_percent": 58, "daylight_through_a_10_nm_film_percent": 27, "width_of_hyperbolic_range_eV": 0.02, "absorption_of_a_small_sphere_in_water_um2_per_um3": {"400 to 700 nm": 10, "700 to 1350 nm": 5.8}, "mean_interband_ε2_from_800_to_2500_nm": 14}, "ground_state": {"method": "r²SCAN", "program": "dft", "energy_above_hull_meV_per_atom": 0, "magnetic_order": "none"}, "notes_on_the_results": {"notes": ["The free electrons' plasma energy is 1.93 eV (2.4 along a, 1.6 along b and 1.8 along c). The plasmon is given for light polarised along a, where the crystal conducts best. That polarisation's ε₁ first rises through zero at 0.49 eV, but with an ε₂ of 8.8 that is too damped to count as a plasmon. The lowest zero that is sharp, or has little loss, is the plasmon at 13.56 eV.", "Up to 8 eV, the mean ε₂ of the transitions between bands has local peaks of 23 at 0.9 eV and 18 at 2.6 eV. For light polarised along a, the ε₂ of the transitions between bands is already over 1 at 0.3 eV, the lowest energy that is looked at, so no onset is given. A clear window, in which it stays under 1 just above the plasmon, is looked for only where the plasmon lies under 5 eV.", "At 633 nm, by axis, ε is 19 + 15i along a, 4.2 + 6.0i along b and 19 + 15i along c. Depending on the polarisation, it reflects 46% along a, 27% along b and 46% along c, a contrast of 19 points.", "The absorption of a small sphere of it in water has no strong, clear peak between 0.5 and 5 eV, but rises to 71 μm² per μm³ by 5 eV. The sphere's plasmon needs ε₁ near −3.5 and a small ε₂.", "From 3.59 eV to 5.03 eV, ε₁ is negative for one polarisation and positive for another, and that is the widest of several such stretches. But to count as hyperbolic it has to be larger in size than ε₂ in both, and no such range is 0.05 eV wide. Within that stretch it comes nearest at 4.04 eV, where ε is −5.0 + 14i along a, 3.9 + 9.0i along b and −6.0 + 14i along c."]}, "run_times": {"this_property": ["r²SCAN single point with independent-particle optics (12 atoms, 243 k-points, 94 empty bands): 31 min on 4 vCPUs (Intel Xeon)."]}}